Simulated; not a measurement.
{"fragment": "H2", "formula": "H2", "face": "D0₂₃-ZrAl₃(110)", "about": "Part of a network of reactions for the thermal atomic layer deposition of ZrAl3 on itself. The slab was cut from the crystal at rev-vdW-DF2's lattice (a = 4.007, c = 17.296 Å), and is 8.6 Å thick, with its lowest 57% of atoms held and Al outermost. In rev-vdW-DF2 it had the lowest surface energy of 26 endings of 5 low-index faces that aren't polar, each in its smallest cell, at chemical potentials midway between those of the film's equilibria with its two neighbouring solids. In rev-vdW-DF2's tests of this slab with Cl, CO and an adatom, a finer k-mesh than the energies' moved an energy of adsorption by up to 0.03 eV (1.9%), a wider cell (where the site was the same) by 0.01 eV (0.7%), and more held layers by 0.05 eV (3.6%), where the percentages are of those energies' mean size. The film is taken to be this form of the crystal, though it may grow in another, or be amorphous.", "method": "Plane-wave PAW DFT. rev-vdW-DF2 made the structures and vibrations, from starts that learned potentials proposed, and r²SCAN+rVV10, optB88-vdW and RPBE are single points on those structures. optB88-vdW is close kin to rev-vdW-DF2, so their agreement shows little, and RPBE has no dispersion, so it binds large fragments too weakly. A star marks what is adsorbed. Each fragment is alone in its cell on a clean face, where a film that grows is crowded and rough. Energies are electronic, with no zero-point energy unless they say so. The slab is Al66Zr18, with its lowest 48 atoms held, in a cell of 1.47 nm² by 25 Å, with a dipole correction. Its k-mesh is 2×2 shifted for structures and 3×3 shifted for energies, which are extrapolated from a Gaussian smearing of 0.2 eV. Each energy had a search for lower electronic states. rev-vdW-DF2's also tested for a magnet, and the other methods have spin only where it found one. Free molecules and solids were relaxed in rev-vdW-DF2 too, in cells and meshes of their own, and each method has one cutoff for them and the slab. Atoms count as bonded within 1.22 times the sum of their covalent radii plus 0.1 Å, and hollows of different stacking aren't told apart. Wavenumbers are with the slab held still, so by the reduced mass the stretch of a bond to one of its atoms is too low, by up to about half where that atom is much the lighter.", "search": "The learned potential PET-MAD relaxed 40 starts, which were made by bringing the free molecule down onto the face, so a form that lies behind a barrier isn't among them. It then tried 16 changes to the lowest. Another learned potential relaxed 48 more starts. DFT relaxed 5 of the proposed structures.", "known_errors": ["Against 9 binding energies of H, O and small molecules on Ru, Rh and Ir, derived from measurements, the mean absolute error was 0.33 eV (29% of the mean size) in rev-vdW-DF2, 0.49 (43%) in r²SCAN+rVV10, 0.33 (29%) in optB88-vdW and 0.29 (25%) in RPBE. In rev-vdW-DF2, all of them were too strong. RPBE's error is mostly that of NH₃ and two alkanes, which it binds too weakly or not at all. In rev-vdW-DF2, 7 differences between them of over 0.2 eV (0.61 on average) were 25% off, and 100% had the right sign. So rev-vdW-DF2 missed our pass mark (0.2 eV and 25%, with differences under 50% off and 85% right in sign). Trends between faces are barely tested. No measured case had a halogen, a precursor or a large ligand, or was on Mo or a compound.", "A random 75 early fragments were searched again, about three times as hard and from another seed. In rev-vdW-DF2 that found a state over 0.1 eV lower (3% of a mean formation energy) in 6 of them, by at most 0.8 eV. The larger ones among them had had about 50 to 65 starts on PET-MAD, where later ones have 112."], "adsorption_energy_eV": {"reaction": "H2(g) → H2*", "rev-vdW-DF2": -0.06, "r²SCAN+rVV10": -0.05, "optB88-vdW": -0.07, "RPBE": 0.01, "range": "0.08 eV, of values near zero (0.02 eV without RPBE)", "signs": "too near zero to tell"}, "desorption": {"about": "Whole, by detailed balance with an ideal gas, assuming that every collision sticks with no barrier, on 15 sites a nm². It may react sooner. The adsorbate's atoms vibrate harmonically on a rigid slab, with imaginary modes and those under 50 cm⁻¹ raised to that, which understates the entropy of what is loosely bound.", "°C": [200, 300, 400], "rev-vdW-DF2_zero_point_change_on_adsorbing_eV": 0.03, "free_energy_of_adsorption_at_10_Pa_eV": {"rev-vdW-DF2": [0.63, 0.76, 0.89], "r²SCAN+rVV10": [0.63, 0.76, 0.89], "optB88-vdW": [0.62, 0.75, 0.88]}, "log10_rate_constant_per_s": {"rev-vdW-DF2": [11.4, 11.4, 11.3], "r²SCAN+rVV10": [11.5, 11.4, 11.4], "optB88-vdW": [11.3, 11.3, 11.2], "range": [0.2, 0.1, 0.2]}, "unbound_at_this_structure_or_too_weakly_bound_for_a_rate_in": ["RPBE"]}, "in_rev-vdW-DF2": {"bonded": "no bond to the slab", "bonds_to_the_slab_Å": "none, and the nearest contact is 3.66 Å", "own_bonds_Å": {"H1–H2": 0.75}, "bader_charge_e": -0.02, "bader_charges_e": {"H1": -0.01, "H2": -0.02}, "work_function_eV": {"clean": 4.21, "with_it": 4.2}, "largest_move_of_a_slab_atom_Å": 0.01, "wavenumbers_cm-1": "40i 88 106 115 147 4258", "structure_Å": "H1 0.00 0.00 3.20; H2 0.22 -0.25 2.52"}, "run_times": ["a search for a fragment's poses with the learned potential PET-MAD (86 atoms): 144 s on 16 vCPUs (AMD EPYC).", "relaxations with a learned potential, and not DFT (86 atoms): 2 s on one shared H100.", "rev-vdW-DF2 relaxation of a slab, 6 runs (84 to 86 atoms): 34 to 173 s each on 16 vCPUs (AMD EPYC, Intel Xeon).", "rev-vdW-DF2 single point on a slab, with a search for lower electronic states, 3 runs (84 to 86 atoms): 63 to 394 s each on 16 vCPUs (AMD EPYC, Intel Xeon).", "r²SCAN+rVV10 single point on a slab, with a search for lower electronic states, 2 runs (84 to 86 atoms): 99 to 197 s each on 16 vCPUs (AMD EPYC).", "optB88-vdW single point on a slab, with a search for lower electronic states, 2 runs (84 to 86 atoms): 50 to 56 s each on 16 vCPUs (AMD EPYC).", "RPBE single point on a slab, with a search for lower electronic states, 2 runs (84 to 86 atoms): 31 to 59 s each on 16 vCPUs (AMD EPYC, Intel Xeon).", "rev-vdW-DF2 force constants of an adsorbate by finite differences in the DFT code (86 atoms): 287 s on 16 vCPUs (Intel Xeon)."]}